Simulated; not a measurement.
{"formula": "Ba2AgCuTe2F2", "space_group": "P-4m2", "property": "band gap", "method": {"name": "HSE06, without phonons or spin–orbit coupling, but for the values that name the coupling", "program": "dft", "known_error": "In our tests on 80 compounds of Cu or Ag, HSE06 missed the measured gap by 0.35 eV on average, and was usually too narrow."}, "notes": ["The change that spin–orbit coupling makes to the gap is from HSE06 made self-consistent with it."], "values": {"band_gap_eV": 2.38, "gap_type": "direct", "valence_top_at": "Γ", "conduction_bottom_at": "Γ", "least_direct_gap_eV": 2.38, "band_gap_with_spin_orbit_eV": 2.15, "least_direct_gap_with_spin_orbit_eV": 2.15}, "structure": {"cell": {"a": 4.499, "c": 9.533}, "sites": [["Ag", "1a", 0, 0, 0], ["Ba", "2g", 0, 0.5, 0.3493], ["Cu", "1b", 0.5, 0.5, 0], ["Te", "2g", 0, 0.5, 0.826], ["F", "1c", 0.5, 0.5, 0.5], ["F", "1d", 0, 0, 0.5]], "relaxed_in": "r²SCAN", "starting_structure": "a calculated one from the Open Quantum Materials Database"}, "ground_state": {"method": "r²SCAN", "program": "dft", "energy_above_hull_meV_per_atom": 22, "band_gap_eV": 1.77, "band_gap_with_spin_orbit_eV": 1.6, "magnetic_order": "none"}, "run_times": {"this_property": ["HSE06 single point with band energies (8 atoms, 75 k-points, bands at 1 k-point): 18 s on 16 vCPUs (AMD EPYC).", "HSE06 single point (8 atoms, 18 k-points): 8 s on 16 vCPUs (AMD EPYC).", "HSE06+SOC single point (8 atoms, 18 k-points): 36 s on 16 vCPUs (AMD EPYC).", "Together these used 17 vCPU-minutes."]}}